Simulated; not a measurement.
{"material": "amorphous Dy₂Zr₂O₇ on monolayer MoS₂", "family": "amorphous insulators on monolayer channels", "design": {"channel": "MoS2", "host": "Zr", "guest": "Dy", "share": 0.5, "nitrogen": 0}, "what": "one periodic stack of amorphous Dy₂Zr₂O₇ and monolayer MoS₂, with two interfaces", "formula": "Dy20Mo12Zr20H8O74S24", "method": "A stack is periodic, with one perfect trigonal prismatic sheet of 12 formula units between the two faces of a film of the insulator. The film was melted and quenched alone by the learned potential PET-MAD, with every mass set to 25 u, and four hydrogens on each face, which extra anions balance (two H₂O in an oxide). Restraints kept it within 21 Å, the anions apart, and each hydrogen on an anion near its face. That potential, with D3's dispersion, laid the sheet on the film and set the stack's height. Then r²SCAN+rVV10 relaxed its atoms for up to about eight steps at Γ, and r²SCAN at one other k-point lined up the sheet and the film's middle by the potentials at their atoms. The insulator's edges are medians over 6 cells of the glass alone, which PET-MAD quenched and r²SCAN relaxed. They are from PBE0 with 1/ε∞ of exact exchange, in one snapshot of PET-MAD's zero-point and 300 K vibrations. The sheet is cut from the 2H crystal, as r²SCAN+rVV10 relaxes that. Its edges are the free sheet's in HSE06, each moved as spin–orbit coupling moves r²SCAN's. The code is our DFT code, but for the crystal, the spin–orbit shifts and the glass's ε∞, which are VASP's.", "check_against_measurements": {"summary": "This method failed its check, against 20 barriers for holes by photoemission on MoS₂ and WS₂ of one or more layers. A change of insulator was 1.31 eV off (root mean square), where 0.5 was allowed and predicting no change gives 1.28. The values were 1.0 eV off, and the worst, one each of TiO₂ and ZnO, 2.5 eV. Three changes of channel on silica were 0.95 eV off, against 0.57. Six conduction edges by internal photoemission were from 0.4 eV too low to 1.4 eV too high. These figures are from before hydrogen was tethered to the anions in the melt. The channel's gap, which the barrier for electrons subtracts, is unchecked, as are the density, the permittivity and the bonds.", "properties": {}}, "known_limit": "Where our DFT code holds a lanthanide's 4f shell in the core, it uses pslibrary's PAW files with an added f projector. That projector was set by agreement with VASP, so a repeat in VASP isn't wholly independent.", "caveats": ["The barriers rest on the dipoles of the film's faces, which the potential and the assumed amount of hydrogen set, and the standard errors leave that out. The potential feels no long-range field, and nothing keeps a film unpolarised. So a stack's barriers are for the film's middle, between faces whose own can differ by 2 eV. An insulator that is grown on a sheet may meet it quite differently, and its screening of the sheet's gap isn't included.", "A stack has a gap if r²SCAN gives it over 0.3 eV at its one k-point. The others are averaged in, and the mean is unsound if they are the majority.", "The learned potential treated Dy as Y. DFT has Dy with its 4f shell in the core, so the edges leave out any 4f levels.", "By our own rule, a cell is partly crystallised if its cations' strongest Bragg peak is over half a perfect crystal's. Glassy ones have 0.15 to 0.4 of it, and some lie between.", "The hybrid's gaps of these glasses can miss those of real films by about 2 eV either way. Silica's is 9.9 eV against a measured 8.9 (Afanas'ev and Stesmans, 2000).", "The quick quench leaves defects in some films, such as molecules of water, or silicon with under four anions."], "against_photoemission": "This very pair wasn't compared. In the check's ZrO₂ on monolayer MoS₂, the barrier for holes is 1.51 eV below one group's measured value. In the check's ZrO₂ on multilayer MoS₂, the barrier for holes is 0.23 eV above one group's measured value. Those two groups' measurements conflict by about 1.7 eV, once the calculated change with thickness is allowed for. This design may miss by another amount.", "this_stack": {"electron_barrier_ev": 3.254, "hole_barrier_ev": 0.434, "r2scan_gap_at_one_k_point_ev": 1.644}, "mean_of_all_stacks": {"electron_barrier_ev": 2.941, "hole_barrier_ev": 0.747, "percent_with_a_gap": 100.0}, "partly_crystallised": false, "strongest_bragg_peak_of_the_cations": 0.323, "closest_pair_across_without_hydrogen": {"atoms": "S–O", "angstrom": 3.1}, "hydrogens_on_no_anion": 0, "oxygens_with_two_or_more_hydrogens": 1, "quench_ps": 14.1, "structure_from_learned_potential": {"lattice_angstrom": [[11.0, 0.0, 0.0], [-5.5, 9.526, 0.0], [0.0, 0.0, 25.812]], "sites_fractional": [["Mo", 0.1704, 0.6713, 0.0584], ["S", 0.8376, 0.3388, 0.9982], ["S", 0.8379, 0.3395, 0.1186], ["Mo", 0.3379, 0.006, 0.0582], ["S", 0.0045, 0.6716, 0.998], ["S", 0.0042, 0.6717, 0.1184], ["Mo", 0.1704, 0.1727, 0.0583], ["S", 0.8383, 0.8399, 0.9983], ["S", 0.8373, 0.8391, 0.1182], ["Mo", 0.337, 0.5048, 0.0582], ["S", 0.0043, 0.1726, 0.9981], ["S", 0.0044, 0.1727, 0.1188], ["Mo", 0.5038, 0.8384, 0.0584], ["S", 0.1705, 0.5049, 0.9981], ["S", 0.1709, 0.5052, 0.1186], ["Mo", 0.5038, 0.3392, 0.0585], ["S", 0.1715, 0.0062, 0.998], ["S", 0.1715, 0.0067, 0.1182], ["Mo", 0.6707, 0.6717, 0.058], ["S", 0.3374, 0.3387, 0.9981], ["S", 0.337, 0.3392, 0.1185], ["Mo", 0.8389, 0.0067, 0.0585], ["S", 0.5036, 0.6719, 0.998], ["S", 0.504, 0.6717, 0.1184], ["Mo", 0.6707, 0.173, 0.0585], ["S", 0.3368, 0.8383, 0.9983], ["S", 0.3372, 0.8389, 0.1185], ["Mo", 0.8379, 0.5055, 0.0582], ["S", 0.5041, 0.1738, 0.9984], ["S", 0.5039, 0.173, 0.1187], ["Mo", 0.0047, 0.8386, 0.0581], ["S", 0.6711, 0.5049, 0.9978], ["S", 0.6713, 0.5061, 0.1183], ["Mo", 0.0042, 0.3384, 0.0584], ["S", 0.6718, 0.006, 0.9988], ["S", 0.6711, 0.0059, 0.1186], ["O", 0.5754, 0.7277, 0.4181], ["O", 0.6699, 0.286, 0.3453], ["O", 0.8145, 0.8855, 0.5729], ["O", 0.9835, 0.4121, 0.6193], ["O", 0.7251, 0.0039, 0.3762], ["O", 0.7903, 0.1566, 0.5171], ["Zr", 0.0946, 0.9835, 0.4703], ["O", 0.42, 0.1877, 0.7141], ["O", 0.9776, 0.615, 0.3756], ["Zr", 0.2648, 0.3401, 0.5111], ["O", 0.3939, 0.9858, 0.3499], ["O", 0.5047, 0.0316, 0.8996], ["Zr", 0.9508, 0.2807, 0.6788], ["O", 0.3444, 0.6641, 0.7986], ["O", 0.2181, 0.8805, 0.6806], ["Zr", 0.2884, 0.9985, 0.7463], ["O", 0.0172, 0.8488, 0.2311], ["O", 0.9441, 0.4131, 0.3006], ["O", 0.3357, 0.6265, 0.6734], ["O", 0.73, 0.4208, 0.4922], ["Zr", 0.4441, 0.3234, 0.7896], ["Zr", 0.6918, 0.9082, 0.631], ["O", 0.3525, 0.3812, 0.5855], ["O", 0.8433, 0.7718, 0.3257], ["Dy", 0.459, 0.1784, 0.3094], ["O", 0.6936, 0.5189, 0.3987], ["Zr", 0.9953, 0.6098, 0.6495], ["O", 0.8865, 0.7618, 0.4672], ["O", 0.617, 0.1098, 0.4402], ["Dy", 0.366, 0.8232, 0.6444], ["Dy", 0.2317, 0.7548, 0.5138], ["O", 0.169, 0.6722, 0.6005], ["Dy", 0.784, 0.5146, 0.3245], ["O", 0.3923, 0.1615, 0.6143], ["Zr", 0.9828, 0.9494, 0.2873], ["Zr", 0.8757, 0.574, 0.4465], ["O", 0.2197, 0.9065, 0.4492], ["Dy", 0.568, 0.2811, 0.4306], ["Zr", 0.8278, 0.1565, 0.4371], ["Dy", 0.804, 0.8481, 0.4008], ["Dy", 0.9432, 0.1051, 0.5508], ["O", 0.1517, 0.1129, 0.5422], ["O", 0.9978, 0.8111, 0.6231], ["O", 0.8898, 0.6526, 0.7047], ["Dy", 0.2197, 0.4981, 0.604], ["O", 0.0823, 0.8602, 0.5337], ["Dy", 0.8879, 0.3865, 0.5402], ["O", 0.1908, 0.1053, 0.3045], ["O", 0.1891, 0.1996, 0.4494], ["O", 0.6665, 0.2487, 0.5847], ["Zr", 0.8659, 0.7318, 0.5575], ["O", 0.8747, 0.9968, 0.7489], ["O", 0.2503, 0.3068, 0.7959], ["O", 0.031, 0.5036, 0.7138], ["O", 0.4624, 0.2035, 0.504], ["O", 0.6043, 0.8999, 0.8276], ["O", 0.4078, 0.1338, 0.8119], ["Zr", 0.7356, 0.5737, 0.8313], ["O", 0.4456, 0.4587, 0.4713], ["O", 0.0513, 0.9717, 0.3877], ["Dy", 0.1786, 0.8404, 0.3712], ["O", 0.2607, 0.4224, 0.3654], ["O", 0.3031, 0.5656, 0.5233], ["O", 0.7912, 0.7594, 0.8745], ["O", 0.9981, 0.2909, 0.7596], ["Zr", 0.1785, 0.2094, 0.3706], ["O", 0.7689, 0.2916, 0.697], ["O", 0.1509, 0.0869, 0.658], ["O", 0.7282, 0.786, 0.6741], ["O", 0.5749, 0.0105, 0.6595], ["O", 0.8649, 0.1097, 0.6319], ["O", 0.4249, 0.4348, 0.7217], ["Zr", 0.7696, 0.8891, 0.8152], ["O", 0.6666, 0.4306, 0.7654], ["Dy", 0.7967, 0.1635, 0.31], ["O", 0.3879, 0.9036, 0.7731], ["O", 0.2614, 0.7003, 0.3895], ["O", 0.9115, 0.3695, 0.4357], ["Zr", 0.5865, 0.2063, 0.6555], ["O", 0.1628, 0.336, 0.6701], ["Dy", 0.6586, 0.5722, 0.7019], ["O", 0.3981, 0.2686, 0.3773], ["Zr", 0.0489, 0.1454, 0.7899], ["O", 0.8485, 0.5505, 0.5912], ["O", 0.5622, 0.4534, 0.2972], ["O", 0.6141, 0.135, 0.259], ["Dy", 0.5435, 0.0662, 0.5257], ["O", 0.576, 0.3972, 0.647], ["O", 0.4561, 0.8526, 0.4855], ["Dy", 0.5732, 0.3887, 0.5583], ["O", 0.9355, 0.0551, 0.8495], ["O", 0.6578, 0.6163, 0.5464], ["Dy", 0.9624, 0.8848, 0.699], ["O", 0.9887, 0.2255, 0.3732], ["Zr", 0.335, 0.2834, 0.6587], ["O", 0.7217, 0.7021, 0.7794], ["O", 0.8887, 0.0525, 0.2723], ["O", 0.9021, 0.0214, 0.4653], ["O", 0.1111, 0.995, 0.7675], ["O", 0.5414, 0.4417, 0.851], ["Dy", 0.5231, 0.6912, 0.5092], ["O", 0.7205, 0.2141, 0.805], ["Dy", 0.0884, 0.4755, 0.3782], ["O", 0.0819, 0.3294, 0.5362], ["Zr", 0.1959, 0.9863, 0.5974], ["O", 0.5259, 0.8058, 0.5867], ["Dy", 0.4897, 0.8852, 0.4027], ["O", 0.0166, 0.5917, 0.4984], ["Dy", 0.244, 0.4866, 0.739], ["Dy", 0.4807, 0.5085, 0.3873], ["Zr", 0.8454, 0.3941, 0.7699], ["O", 0.342, 0.9307, 0.5711], ["Zr", 0.5415, 0.0464, 0.825], ["O", 0.8896, 0.5304, 0.8273], ["H", 0.0296, 0.8497, 0.1943], ["H", 0.5935, 0.0871, 0.2261], ["H", 0.5457, 0.4938, 0.2668], ["H", 0.9958, 0.4399, 0.2685], ["H", 0.5431, 0.9887, 0.9215], ["H", 0.4247, 0.6939, 0.8211], ["H", 0.8294, 0.7971, 0.9083], ["H", 0.3572, 0.7593, 0.7866]]}, "structure_after_r2scan": {"lattice_angstrom": [[11.0, 0.0, 0.0], [-5.5, 9.526, 0.0], [0.0, 0.0, 25.812]], "sites_fractional": [["Mo", 0.2047, 0.6773, 0.0868], ["S", 0.8704, 0.3434, 0.0265], ["S", 0.8703, 0.3434, 0.1476], ["Mo", 0.3711, 0.0111, 0.0866], ["S", 0.0377, 0.6772, 0.0264], ["S", 0.0377, 0.6764, 0.147], ["Mo", 0.2041, 0.1776, 0.0869], ["S", 0.8711, 0.8443, 0.0265], ["S", 0.8714, 0.8446, 0.1479], ["Mo", 0.3709, 0.5107, 0.087], ["S", 0.0374, 0.1773, 0.0264], ["S", 0.0378, 0.1775, 0.1476], ["Mo", 0.5377, 0.8441, 0.087], ["S", 0.2042, 0.5103, 0.0264], ["S", 0.2041, 0.5106, 0.1475], ["Mo", 0.5375, 0.3443, 0.0866], ["S", 0.204, 0.0107, 0.0263], ["S", 0.2047, 0.0112, 0.1474], ["Mo", 0.7046, 0.6777, 0.0871], ["S", 0.3706, 0.3442, 0.0263], ["S", 0.3709, 0.344, 0.1475], ["Mo", 0.8711, 0.011, 0.0871], ["S", 0.5378, 0.6774, 0.0266], ["S", 0.5377, 0.6773, 0.1476], ["Mo", 0.7034, 0.1772, 0.087], ["S", 0.3713, 0.8442, 0.0263], ["S", 0.3711, 0.8446, 0.1474], ["Mo", 0.8707, 0.5103, 0.0868], ["S", 0.5376, 0.1777, 0.026], ["S", 0.5366, 0.1782, 0.1471], ["Mo", 0.0376, 0.844, 0.087], ["S", 0.7046, 0.5113, 0.0263], ["S", 0.7046, 0.5107, 0.1474], ["Mo", 0.0374, 0.3437, 0.087], ["S", 0.7042, 0.0108, 0.0265], ["S", 0.7044, 0.0108, 0.1475], ["O", 0.5581, 0.7291, 0.4125], ["O", 0.664, 0.2888, 0.3367], ["O", 0.8067, 0.8836, 0.5653], ["O", 0.9721, 0.4109, 0.6092], ["O", 0.716, 0.0032, 0.3685], ["O", 0.778, 0.1525, 0.5088], ["Zr", 0.0798, 0.9792, 0.4591], ["O", 0.4097, 0.1886, 0.7057], ["O", 0.9653, 0.6104, 0.367], ["Zr", 0.2488, 0.3315, 0.5017], ["O", 0.3848, 0.9907, 0.3426], ["O", 0.505, 0.0443, 0.8965], ["Zr", 0.9404, 0.2808, 0.6695], ["O", 0.34, 0.6657, 0.788], ["O", 0.2127, 0.8866, 0.6722], ["Zr", 0.2816, 0.9993, 0.7388], ["O", 0.0503, 0.8165, 0.2622], ["O", 0.9366, 0.4103, 0.2919], ["O", 0.3231, 0.6258, 0.6638], ["O", 0.716, 0.4183, 0.4817], ["Zr", 0.4333, 0.3239, 0.7802], ["Zr", 0.6823, 0.9081, 0.6223], ["O", 0.3398, 0.3803, 0.5755], ["O", 0.8095, 0.7609, 0.3194], ["Dy", 0.4575, 0.1826, 0.2993], ["O", 0.6796, 0.5181, 0.3889], ["Zr", 0.9808, 0.6062, 0.6395], ["O", 0.8737, 0.7616, 0.4575], ["O", 0.6084, 0.111, 0.4319], ["Dy", 0.3552, 0.8238, 0.6348], ["Dy", 0.2167, 0.7553, 0.5046], ["O", 0.1571, 0.6729, 0.5919], ["Dy", 0.7746, 0.5157, 0.3145], ["O", 0.3811, 0.1616, 0.6048], ["Zr", 0.9725, 0.9435, 0.2909], ["Zr", 0.8638, 0.5734, 0.4367], ["O", 0.1904, 0.8925, 0.4339], ["Dy", 0.558, 0.2793, 0.4201], ["Zr", 0.8189, 0.1571, 0.4288], ["Dy", 0.7827, 0.8422, 0.3945], ["Dy", 0.9316, 0.1028, 0.5425], ["O", 0.1402, 0.1125, 0.5316], ["O", 0.9895, 0.8076, 0.6134], ["O", 0.8793, 0.6524, 0.6958], ["Dy", 0.2071, 0.4983, 0.594], ["O", 0.0734, 0.8625, 0.5234], ["Dy", 0.8733, 0.3836, 0.5301], ["O", 0.1837, 0.1146, 0.2945], ["O", 0.1825, 0.1938, 0.4382], ["O", 0.6549, 0.2507, 0.5748], ["Zr", 0.8556, 0.7295, 0.5475], ["O", 0.8636, 0.9946, 0.7406], ["O", 0.2397, 0.307, 0.7869], ["O", 0.0212, 0.5022, 0.7043], ["O", 0.4493, 0.2021, 0.4942], ["O", 0.596, 0.905, 0.8228], ["O", 0.3985, 0.1361, 0.8044], ["Zr", 0.7248, 0.5733, 0.8218], ["O", 0.4316, 0.4599, 0.464], ["O", 0.0261, 0.9714, 0.3719], ["Dy", 0.168, 0.831, 0.3533], ["O", 0.2522, 0.4257, 0.3561], ["O", 0.2865, 0.5708, 0.5142], ["O", 0.7866, 0.7607, 0.8656], ["O", 0.9866, 0.2887, 0.7498], ["Zr", 0.1754, 0.2153, 0.3596], ["O", 0.7588, 0.2956, 0.6869], ["O", 0.1376, 0.0864, 0.6473], ["O", 0.7208, 0.7881, 0.6659], ["O", 0.5642, 0.0128, 0.6495], ["O", 0.8553, 0.1086, 0.6235], ["O", 0.4126, 0.435, 0.7123], ["Zr", 0.7568, 0.8882, 0.806], ["O", 0.6565, 0.4327, 0.7562], ["Dy", 0.7945, 0.1596, 0.3026], ["O", 0.3833, 0.9081, 0.7674], ["O", 0.2539, 0.6995, 0.3739], ["O", 0.9044, 0.3705, 0.4294], ["Zr", 0.5752, 0.2077, 0.6459], ["O", 0.152, 0.336, 0.6602], ["Dy", 0.647, 0.5731, 0.6927], ["O", 0.394, 0.2774, 0.3664], ["Zr", 0.0391, 0.1437, 0.7809], ["O", 0.8324, 0.5472, 0.5821], ["O", 0.5657, 0.4259, 0.2733], ["O", 0.5989, 0.1062, 0.2565], ["Dy", 0.5326, 0.0666, 0.5166], ["O", 0.5621, 0.3975, 0.6375], ["O", 0.4393, 0.854, 0.4759], ["Dy", 0.5617, 0.3898, 0.5485], ["O", 0.9273, 0.0501, 0.8406], ["O", 0.6476, 0.618, 0.5361], ["Dy", 0.9558, 0.8856, 0.6889], ["O", 0.9792, 0.2274, 0.3648], ["Zr", 0.3237, 0.2839, 0.649], ["O", 0.7013, 0.699, 0.7709], ["O", 0.8813, 0.0435, 0.2654], ["O", 0.8942, 0.0221, 0.4566], ["O", 0.1025, 0.9964, 0.7577], ["O", 0.5311, 0.4415, 0.8418], ["Dy", 0.5063, 0.6921, 0.5014], ["O", 0.7108, 0.2162, 0.7963], ["Dy", 0.0755, 0.4725, 0.3684], ["O", 0.0703, 0.3269, 0.5256], ["Zr", 0.186, 0.9872, 0.5875], ["O", 0.5158, 0.8077, 0.5776], ["Dy", 0.4776, 0.8887, 0.3935], ["O", 0.9972, 0.5947, 0.492], ["Dy", 0.2333, 0.4855, 0.7294], ["Dy", 0.4684, 0.5115, 0.3831], ["Zr", 0.8365, 0.3954, 0.7601], ["O", 0.3304, 0.9299, 0.5617], ["Zr", 0.5339, 0.0521, 0.8202], ["O", 0.8797, 0.5311, 0.8175], ["H", 0.0781, 0.8286, 0.2262], ["H", 0.5581, 0.0251, 0.2342], ["H", 0.534, 0.4672, 0.2478], ["H", 0.9886, 0.4398, 0.2598], ["H", 0.5367, 0.9938, 0.9178], ["H", 0.4142, 0.6899, 0.813], ["H", 0.8564, 0.815, 0.8913], ["H", 0.3553, 0.7634, 0.7781]]}, "definitions": "The barrier for holes is the channel's valence edge less the insulator's, and that for electrons is the insulator's conduction edge less the channel's. By our own rule, the glass's valence edge passes over one filled level for every 20 anions, which in oxides usually puts it 0.2 to 0.7 eV under the highest, and with nitrogen can put it further. Its conduction edge passes over up to as many empty levels that are spread over fewer than ten atoms.", "run_times": ["r²SCAN and HSE06 on the channel in our DFT code, 2 runs (3 to 12 atoms): 8 to 30 s each on 16 vCPUs (AMD EPYC, Intel Xeon).", "melt, quench and vibrations of the glass with PET-MAD, 6 runs (99 atoms): 1,645 to 2,192 s each on 4 vCPUs (AMD EPYC).", "r²SCAN relaxation of the glass in our DFT code, 6 runs (99 atoms): 100 to 491 s each on 16 vCPUs (AMD EPYC, Intel Xeon).", "levels of the glass in our DFT code, once with HSE06 and twice with dielectric-dependent PBE0, 6 runs (99 atoms): 226 to 477 s each on 16 vCPUs (AMD EPYC, Intel Xeon).", "melt and quench of the film with PET-MAD, 16 runs (122 atoms): 630 to 2,782 s each on 4 vCPUs (AMD EPYC, Intel Xeon).", "relaxation of the sheet on the film with PET-MAD and D3, 16 runs (158 atoms): 476 to 1,164 s each on 4 vCPUs (AMD EPYC).", "r²SCAN+rVV10 relaxation of the stack in our DFT code, 16 runs (158 atoms): 69 to 206 s each on 16 vCPUs (AMD EPYC, Intel Xeon)."]}